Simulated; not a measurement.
{"formula": "C4H10CaN2O10", "space_group": "C2/c", "property": "band gap", "method": {"name": "HSE06, without phonons or spin–orbit coupling, but for the values that name the coupling", "program": "dft"}, "notes": ["The nitrate ion also absorbs light near 4.1 eV, by an excitation within the ion, which a band gap leaves out (in water at 303 nm: Holliman et al., 2017, Sci. Rep. 7, 11105).", "HSE06's band edges were sought on its k-mesh, at points where the ground state's bands lie at or near their edges, and where its own levels pointed to a narrower gap. So a place that symmetry doesn't fix is usually taken from those bands, and is only rough.", "Coordinates of k are in the reciprocal axes of the conventional cell."], "structure": {"cell": {"a": 12.095, "b": 8.066, "c": 10.268, "beta": 102.83}, "sites": [["Ca", "4e", 0, 0.1872, 0.25], ["C", "8f", 0.033, 0.4206, 0.5236], ["C", "8f", 0.1501, 0.4214, 0.4933], ["O", "8f", 0.0288, 0.2833, 0.0446], ["O", "8f", 0.0785, 0.0582, 0.878], ["O", "8f", 0.1374, 0.3851, 0.3539], ["O", "8f", 0.164, -0.0032, 0.2195], ["O", "8f", 0.1882, 0.2437, 0.818], ["N", "8f", 0.1451, 0.1059, 0.8047], ["H", "8f", 0.0416, 0.4082, 0.6317], ["H", "8f", 0.0529, 0.2072, -0.0188], ["H", "8f", 0.1883, 0.4564, 0.0148], ["H", "8f", 0.2034, 0.3278, 0.5541], ["H", "8f", 0.205, 0.4246, 0.326]], "relaxed_in": "r²SCAN+rVV10", "starting_structure": "a measured one from the Crystallography Open Database"}, "values": {"band_gap_eV": 5.33, "gap_type": "indirect", "valence_top_at": "zone-boundary point k = (0.5, 0.5, 0)", "conduction_bottom_at": "zone-boundary point k = (1, 0, 0)", "least_direct_gap_eV": 5.38, "least_direct_gap_at": "near k = (0, 0.66, 0)", "band_gap_with_spin_orbit_eV": 5.33}, "ground_state": {"method": "r²SCAN+rVV10", "program": "dft", "energy_above_hull_meV_per_atom": 467, "band_gap_eV": 3.95, "magnetic_order": "none"}, "notes_on_the_results": {"notes": ["Spin–orbit coupling doesn't change the gap in r²SCAN on this structure, and so is taken not to change HSE06's.", "The remaining notes are on the crystal's structure and ground state.", "Its volume ends 8% smaller than in the measured structure from which it began. The calculation leaves out thermal and zero-point expansion."], "on_the_method": {"known_error": "In our tests on crystals other than halides to which it gave 4 to 6 eV, HSE06 missed 14 measured band gaps by 0.4 eV on average, nearly always too narrow, and 28 edges of absorption by as much, either way."}}, "run_times": {"this_property": ["HSE06 single point with band energies (54 atoms, 16 k-points, bands at 4 k-points): 45 s on 16 vCPUs (AMD EPYC).", "r²SCAN single point, 2 runs (54 atoms): 9 s (24 k-points) and 13 s (75 k-points) on 16 vCPUs (AMD EPYC).", "r²SCAN single point with band energies, 2 runs (54 atoms, 24 k-points): 11 s (bands at 35 k-points) and 27 s (bands at 53 k-points) on 16 vCPUs (AMD EPYC).", "r²SCAN+SOC single point with band energies (54 atoms, 24 k-points, with a search for the band edges over many further k-points): 33 s on 16 vCPUs (AMD EPYC).", "Together these used 37 vCPU-minutes.", "Of these, the runs added for a study of the band edges with spin–orbit coupling (methods run: r²SCAN, r²SCAN+SOC) used 25 vCPU-minutes.", "A calculation may also rest on runs that weren't added for it."]}}